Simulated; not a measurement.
{"formula": "K2CaZr(C2O4)4·8H2O", "space_group": "I-4", "property": "refractive index and optical absorption", "method": {"name": "r²SCAN+rVV10 by independent particles, moved to HSE06's gap, without excitons, local fields, phonons or spin–orbit coupling", "program": "dft", "known_error": "In our tests on 54 crystals with direct gaps over 1.2 eV, it missed the refractive index measured below the gap by 3% on average, while Abbe numbers were about a quarter too high, and absorption near the edge was often only half the measured."}, "notes": ["The remaining notes are on the crystal's structure and ground state.", "The gap in r²SCAN+rVV10 is typically 20 to 30% too narrow, by our tests."], "values": {"refractive_index_at_long_wavelengths": 1.57, "electronic_permittivity": 2.46, "refractive_index_at_589_nm": 1.58, "refractive_index_at_589_nm_by_polarisation": {"across c": 1.59, "along c": 1.58}, "birefringence_at_long_wavelengths": 0.009, "birefringence_at_589_nm": 0.013, "abbe_number": 49, "onset_of_direct_absorption_at_1_per_μm_eV": 5.45, "onset_above_band_gap_eV": 0.54, "onset_of_direct_absorption_at_10_per_μm_eV": 6.16, "direct_absorption_at_589_nm_per_μm": 0, "efficiency_of_an_ideal_solar_cell_0.5_μm_thick_by_direct_absorption_percent": 0.0}, "structure": {"cell": {"a": 11.293, "c": 8.663}, "sites": [["K", "2a", 0, 0, 0], ["K", "2c", 0, 0.5, 0.25], ["Ca", "2b", 0, 0, 0.5], ["Zr", "2d", 0, 0.5, 0.75], ["H", "8g", 0.0921, 0.2589, 0.9904], ["H", "8g", 0.0913, 0.7543, 0.2624], ["H", "8g", 0.1689, 0.2502, 0.139], ["H", "8g", 0.1682, 0.7488, 0.1125], ["C", "8g", 0.0016, 0.7219, 0.5467], ["C", "8g", 0.0073, 0.2314, 0.7122], ["O", "8g", 0.0067, 0.6102, 0.5368], ["O", "8g", 0.0037, 0.7938, 0.4389], ["O", "8g", 0.0052, 0.3129, 0.8154], ["O", "8g", 0.0159, 0.1244, 0.7342], ["O", "8g", 0.1484, 0.2082, 0.0436], ["O", "8g", 0.147, 0.7048, 0.206]], "relaxed_in": "r²SCAN+rVV10", "starting_structure": "a calculated one from the Materials Project"}, "ground_state": {"method": "r²SCAN+rVV10", "program": "dft", "energy_above_hull_meV_per_atom": 35, "magnetic_order": "none"}, "notes_on_the_results": {"notes": ["Every transition is moved up by 1.31 eV, which makes the least direct gap 4.93 eV, as in HSE06. The band gap in HSE06 is 4.91 eV, and without phonons nothing is absorbed between the two.", "The transition across r²SCAN+rVV10's least direct gap, at Γ, is forbidden or nearly so: its Kane energy 2|p|²/m is under 0.01 eV. The first transition at that point whose mean Kane energy is 1 eV or more lies 1.57 eV higher.", "Direct absorption that is under 1 per μm, but can still matter in a thick piece, begins at the least direct gap of 4.93 eV.", "The polarisations' onsets lie close together: their spread, from where one reaches 1 per μm to where all do, is 0.01 eV.", "Up to 12 eV, the mean ε₂, smoothed by 0.1 eV, has 7 peaks, of which the lowest in energy and the most prominent are 2.3 at 6.7 eV, 1.7 at 8.4 eV, 2.3 at 9.5 eV and 2.5 at 10.8 eV.", "The onsets share the error of HSE06's gap. In our tests on crystals other than halides to which it gave 4 to 6 eV, HSE06 missed 14 measured band gaps by 0.4 eV on average, nearly always too narrow, and 28 edges of absorption by as much, either way."]}, "run_times": {"this_property": ["HSE06 single point with band energies (52 atoms, 3×3×3 k-mesh, bands at 4 k-points): 54 s on 16 vCPUs (AMD EPYC).", "r²SCAN+rVV10 single point with independent-particle optics (52 atoms, 32 k-points, 16-point k-mesh for the optics, 257 bands, k·p interpolation between the k-points): 38 s on 16 vCPUs (AMD EPYC).", "r²SCAN+rVV10 single point with independent-particle optics (52 atoms, 32 k-points, 1 k-point for the optics, 91 empty bands): 48 s on 16 vCPUs (AMD EPYC).", "Together these used 37 vCPU-minutes."]}}